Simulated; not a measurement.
{"formula": "NaNd2RuO6", "space_group": "P2_1/c", "property": "band gap and magnetic moments under pressure", "method": {"name": "r²SCAN, from cells of slightly less and more volume with the shape and atoms relaxed, at 0 K", "program": "our DFT code", "known_error": "In our tests of r²SCAN on nine mostly stiff crystals without moments, the gap's dE/d ln V was on average 1.0 eV from the measured one and its dE/dP 7 meV per GPa, though a soft crystal's error per GPa can be many times that, and those tests say nothing of a magnet's slopes; none of those tests used our PAW files with 4f in the core."}, "notes": ["With 4f held in the core, the band edges are those of the other electrons, and the real crystal may have a 4f level between them.", "The remaining notes are on the crystal's structure and ground state.", "Nd is calculated as trivalent, with its 4f electrons held in the core, so their moment and levels are left out. Its PAW file is pslibrary's, regenerated with an added f projector that was set by agreement with VASP.", "r²SCAN can choose the wrong magnetic order, or give one to a crystal that really has none."], "caution": "The crystal's structure or ground state is in some doubt; see the notes after the results.", "structure": {"cell": {"a": 5.501, "b": 5.923, "c": 9.564, "beta": 124.15}, "sites": [["Na", "2a", 0, 0, 0], ["Nd", "4e", 0.2266, 0.0725, 0.7472], ["Ru", "2d", 0.5, 0, 0.5], ["O", "4e", 0.1579, 0.1733, 0.4493], ["O", "4e", 0.2689, 0.7193, 0.4342], ["O", "4e", 0.3844, 0.0463, 0.2686]], "relaxed_in": "r²SCAN", "starting_structure": "a measured one from the Crystallography Open Database"}, "values": {"gap_slope_with_pressure_meV_per_GPa": -11.1, "gap_slope_with_log_volume_eV": 1.4, "least_direct_gap_slope_with_log_volume_eV": 1.61, "log_moment_slope_with_log_volume": 0.1, "hydrostatic_bulk_modulus_GPa": 126}, "ground_state": {"method": "r²SCAN", "program": "our DFT code", "energy_above_hull_meV_per_atom": 0, "band_gap_eV": 1.48, "magnetic_order_without_4f_moments": "antiferromagnetic"}, "notes_on_the_results": {"notes": ["With 2% less and more volume (steps of 0.02 in ln V), and the shape and atoms relaxed, in the same magnetic order, the pressure changes by +2.65 and −2.38 GPa, which is a bulk modulus of 126 GPa. Each 1% of volume changes a by 0.35%, b by 0.27% and c by 0.38%, and the angles too.", "The r²SCAN gap changes by −28 meV when squeezed and by +28 meV when stretched, so dE/d ln V is 1.40 eV and dE/dP is −11.1 meV per GPa.", "The least direct gap changes by −33 meV when squeezed and by +31 meV when stretched, so its dE/d ln V is 1.61 eV and its dE/dP is −12.8 meV per GPa.", "The integral of the spin density's size, which is 0.31 μB per atom, changes by −0.20% when squeezed and by +0.19% when stretched, so d ln m/d ln V is 0.10.", "The remaining notes are on the crystal's structure and ground state.", "Without a U, the gap in r²SCAN of a compound with moments on an open d shell can be several times too narrow.", "The ground state leaves out spin–orbit coupling, which is strong on Ru, and can change or remove the moments, and with them the order and any gap."]}, "run_times": {"this_property": ["Our DFT code, r²SCAN relaxation in a fixed cell, 9 runs (20 atoms, 150 k-points, spin-polarised): from 26 s (2 steps) to 73 s (5 steps) on 16 vCPUs (AMD EPYC), summing to 7.5 min.", "Our DFT code, r²SCAN single point with band energies, 3 runs (20 atoms, 150 k-points, bands at 83 k-points, spin-polarised): 32 to 36 s each on 16 vCPUs (AMD EPYC), summing to 1.7 min.", "Together these used 2.4 vCPU-hours."]}}